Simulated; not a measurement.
{"formula": "Sc4NiPt2", "space_group": "R-3m", "property": "electric field gradients and quadrupole couplings", "method": {"name": "r²SCAN", "program": "our DFT code", "known_error": "These runs use's own PAW data, which differ from the ground state's."}, "notes": ["The gradients are for atoms at rest. Vzz is the tensor's principal value of largest size. A coupling is the size of eQVzz/h, for the isotope's tabulated quadrupole moment Q (Stone, IAEA, INDC(NDS)-0833, 2021). A site's number counts its element's sites in the structure's order.", "Spin–orbit coupling is left out, which can move the gradients at and beside Pt. In our tests it moved some heavy elements' by next to nothing, and Bi's in Bi₂Se₃ by over half.", "We haven't compared a gradient at Pt with measurement, so the known error doesn't cover it."], "caution": "Some of these results are doubtful; see the notes after them.", "structure": {"cell": {"a": 4.554, "c": 22.183}, "sites": [["Sc", "6c", 0, 0, 0.1256], ["Sc", "6c", 0, 0, 0.3762], ["Ni", "3a", 0, 0, 0], ["Pt", "6c", 0, 0, 0.2517]], "relaxed_in": "r²SCAN", "starting_structure": "a calculated one from the Alexandria database"}, "values": {"sites": {"Sc1": {"Vzz_1e21_V_per_m2": -2.85, "asymmetry": 0.0, "isotope": "45Sc", "quadrupole_coupling_size_MHz": 15.2, "highest_NQR_line_MHz": 3.25}, "Sc2": {"Vzz_1e21_V_per_m2": 3.03, "asymmetry": 0.0, "isotope": "45Sc", "quadrupole_coupling_size_MHz": 16.1, "highest_NQR_line_MHz": 3.46}, "Ni": {"Vzz_1e21_V_per_m2": 0.41, "asymmetry": 0.0, "isotope": "61Ni", "quadrupole_coupling_size_MHz": 1.6, "highest_NQR_line_MHz": 0.802}, "Pt": {"Vzz_1e21_V_per_m2": 1.26, "asymmetry": 0.0, "Vzz_axis": "along c (towards a neighbouring Sc)"}}}, "ground_state": {"method": "r²SCAN", "program": "our DFT code", "energy_above_hull_meV_per_atom": 9, "magnetic_order": "none"}, "notes_on_the_results": {"notes": ["By Löwdin's projections in our DFT code, Pt's d orbitals hold 8.98 electrons, and dxy + dx²−y² − (dxz + dyz)/2 − dz² is +0.01, with z along the axis of Vzz. These counts move charge from anions to cations, so they compare only between sites with like neighbours, and to about 0.03 electron. A positive imbalance makes Vzz more positive, but uneven p orbitals, which aren't counted, often outweigh it.", "The gradient at Pt is what is left of large parts that cancel.", "The gradient at Ni is less sure than the known error says. In our repeats of gradients over 0.3 × 10²¹ V/m² that passed our other checks, our DFT code's and VASP's sizes differed by over a quarter at 17 of 48 sites of Ni, against 4% of the sites of most other elements.", "At Sc1, Sc2 and Ni, a coarser mesh of k-points may change the gradient by up to a quarter, or by 0.04 × 10²¹ V/m² where it is small."]}, "run_times": {"this_property": ["Our DFT code, r²SCAN single point with electric field gradients (7 atoms, 2,916 k-points): 49 s on 4 vCPUs (Intel Xeon).", "Our DFT code, r²SCAN single point with electric field gradients on a coarser k-mesh as a check (7 atoms, 1,372 k-points): 90 s on 4 vCPUs (Intel Xeon).", "Our DFT code, r²SCAN single point (7 atoms, 864 k-points): 20 s on 4 vCPUs (AMD EPYC).", "Together these used 11 vCPU-minutes."]}}